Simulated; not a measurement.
{"material": "amorphous SiO₂/largely crystalline HfO₂ with an oxide layer of 75% Ge and 25% Ce", "family": "dipole layers between amorphous silica and largely crystalline hafnia", "design": {"dopant": "Ge", "codopant": "Ce", "share": 25}, "added_cations_1e14_per_cm2": {"Ce": 1.81, "Ge": 5.44}, "method": "Learned potentials made this structure. NEP89 quenched the two films, and PET-MAD relaxed them, and then, with every mass set to 25 u, melted the middle of the stack at 5000 K, held it at 3200 K for 4.5 ps, cooled it to 1400 K in 9 ps and then to 100 K, and relaxed it. r²SCAN at 500 eV (PAW, Γ point, dipole correction) then relaxed it for up to 12 steps, towards 0.12 eV/Å. Atoms tagged 0 stayed where the potentials put them, and those tagged 2 moved as one body. The undoped stacks' and crystalline oxides' values were calculated beforehand in the DFT code, with the same PAW files. A threshold shift is the vacuum step of a blank, which is the same stack with a layer of HfO₂, less this stack's.", "check_against_measurements": "This method missed its check: for six elements, differences between mean shifts were 0.32 V off, where 0.25 was allowed and predicting no change gives 0.44. That supports a large change's direction, and not its size. The other quantities are unchecked. No measured shift was compared for Ce. No measured shift was compared for Ge.", "limits": "There is no silicon channel, gate metal or fixed charge, and the layer was put at the interface by hand. The potentials have no explicit long-range electrostatics. PET-MAD's energies favour large dipoles more than r²SCAN's do, so it probably exaggerates differences between layers. The slab's free faces can set its gap. The melt's height is fixed by an assumed volume for each oxide, which the added thickness mostly repeats.", "note": "This is one small glass. Its step scatters from glass to glass by 0.6 to 1.2 V, depending on the layer, so only the mean of many is a prediction. A state's shares are as the DFT code divides it among the atoms, and another division would give other shares.", "zero_of_the_shifts": "The blank only adds HfO₂ to HfO₂, which should shift nothing, yet its vacuum step lies 0.26 ± 0.05 V from that of the stack with no layer, for an unknown cause. So the zero of these shifts is unsure by about that much, and those from the blank were mostly more negative than the measured ones.", "threshold_shift_of_all_cells_V": {"mean": -0.281, "standard_error": 0.07, "cells": 121, "mean_from_the_stack_with_no_layer": -0.006}, "r2SCAN": {"vacuum_step_hafnia_less_silica_eV": -0.758, "slab_gap_eV": 0.793, "highest_filled_state_shares": {"O": 0.94, "Si": 0.0, "Hf": 0.05, "Ce": 0.0, "Ge": 0.0}, "lowest_empty_state_shares": {"O": 0.04, "Si": 0.0, "Hf": 0.0, "Ce": 0.96, "Ge": 0.0}, "threshold_shift_V": -0.881, "largest_force_left_eV_per_angstrom": 0.053, "dopants": {"Ce": {"effective_coordination_number": 4.77, "oxygen_bond_angstrom": 2.264, "share_of_its_oxygens_on_Si": 0.36, "share_of_its_oxygens_on_Hf": 0.55}, "Ge": {"effective_coordination_number": 3.97, "oxygen_bond_angstrom": 1.748, "share_of_its_oxygens_on_Si": 0.41, "share_of_its_oxygens_on_Hf": 0.45}}, "Si_O_Si_bridges": 39, "oxygens_on_one_Si": 18, "O_O_bonds": 0}, "HSE06_on_that_structure": {"vacuum_step_hafnia_less_silica_eV": -0.825, "slab_gap_eV": 2.219}, "structure_from_the_learned_potentials": {"cell_angstrom": [10.5, 10.5, 29.0], "elements": "O O Si O Si O Si O O O O Si O Si O O Si O O O O O O Si O O O O Si O O O Si Si Si O O Si O O Si O Si O O Si Si O O Si O Si Si O Si Si O O O O O O O O O O O Si O O Si Si O O Hf Hf O O O Hf Hf O O O O Hf Hf O Hf O Hf Hf O O O O O O O Hf Hf O O O O O O O O O Hf Hf O O O Hf Hf O O Hf O Hf O O O O Hf O Hf Hf O Hf Hf O O O O O Hf O Hf O O O O O O O O Ce O Ge O Ce O Ge O Ge O Ge O Ge O Ge O O O O", "tags": "000011001110110101010000001100001000010110110011101011110100011001001010111221221112122122212111212211112111122112121222212221112221122212121221111111111111111111111111", "positions_angstrom": [[2.664, 7.051, 7.376], [5.564, 3.476, 7.848], [6.219, 0.589, 6.878], [2.446, 10.055, 8.788], [4.948, 2.166, 11.072], [5.222, 8.418, 11.807], [6.163, 3.412, 6.347], [1.375, 8.033, 5.344], [7.746, 8.511, 12.074], [6.686, 7.009, 10.028], [0.679, 8.837, 18.289], [8.824, 4.387, 7.165], [3.921, 7.093, 9.748], [6.094, 7.317, 19.177], [7.292, 1.156, 7.99], [3.781, 7.117, 16.103], [5.41, 6.345, 5.854], [1.292, 7.665, 9.565], [6.736, 7.254, 5.544], [0.293, 9.87, 10.329], [0.376, 8.959, 7.595], [8.032, 5.595, 7.845], [9.531, 3.603, 8.406], [0.558, 3.048, 8.428], [3.46, 4.846, 8.426], [6.916, 9.828, 6.143], [6.127, 2.383, 12.139], [5.488, 1.187, 9.923], [0.179, 8.973, 5.997], [4.008, 6.889, 5.16], [3.392, 2.081, 8.448], [5.607, 4.732, 5.53], [1.262, 4.106, 11.168], [7.649, 8.38, 6.335], [3.836, 6.4, 8.303], [9.908, 4.815, 6.025], [5.872, 1.86, 5.881], [7.785, 9.338, 13.513], [5.21, 6.528, 7.452], [9.139, 6.658, 9.945], [7.598, 1.686, 12.136], [7.77, 8.082, 7.946], [6.585, 8.362, 10.928], [10.29, 4.705, 11.253], [9.162, 8.438, 5.698], [3.307, 0.58, 7.825], [7.888, 6.803, 8.924], [7.524, 0.402, 13.11], [1.628, 3.269, 12.507], [0.934, 4.253, 5.919], [2.287, 5.364, 11.115], [4.21, 3.451, 8.712], [6.964, 0.648, 9.541], [6.802, 9.57, 9.873], [1.065, 9.206, 9.051], [4.033, 8.161, 12.851], [0.987, 2.714, 5.298], [4.528, 3.524, 10.312], [1.383, 4.032, 7.449], [1.86, 5.415, 5.286], [4.829, 0.07, 7.574], [1.238, 3.097, 9.893], [8.012, 1.259, 10.61], [2.594, 0.757, 6.37], [7.766, 3.491, 6.366], [1.235, 9.278, 15.425], [0.278, 0.039, 5.49], [2.464, 6.873, 5.756], [4.011, 9.134, 14.136], [0.528, 1.597, 7.679], [9.543, 6.129, 11.425], [1.073, 1.298, 6.149], [7.752, 4.093, 16.751], [3.592, 2.4, 18.257], [8.068, 6.54, 17.391], [2.443, 8.812, 23.42], [0.973, 8.815, 22.026], [1.307, 3.7, 17.184], [8.944, 8.823, 21.819], [2.445, 1.81, 23.419], [1.855, 8.784, 19.968], [8.14, 0.019, 19.638], [8.366, 3.129, 19.378], [1.298, 0.064, 23.84], [0.066, 7.203, 12.058], [2.444, 5.308, 23.417], [10.361, 3.562, 22.304], [1.692, 0.426, 13.364], [7.698, 5.314, 23.404], [3.742, 7.061, 23.789], [5.107, 7.063, 22.314], [4.448, 0.648, 18.401], [3.741, 0.062, 23.795], [6.136, 3.522, 20.354], [2.042, 1.219, 16.662], [1.219, 6.749, 14.829], [8.944, 1.813, 21.822], [4.396, 10.118, 16.556], [0.976, 5.311, 22.021], [5.105, 0.062, 22.316], [9.234, 8.944, 19.477], [6.417, 5.753, 18.61], [0.649, 3.643, 19.921], [2.628, 8.257, 11.964], [3.69, 8.816, 21.834], [2.283, 6.888, 19.708], [0.233, 10.327, 20.214], [4.889, 3.9, 16.204], [10.361, 7.27, 20.253], [6.22, 8.814, 22.02], [5.108, 3.562, 22.313], [3.087, 3.052, 16.371], [6.515, 6.366, 15.95], [6.222, 1.811, 22.027], [0.974, 6.293, 17.422], [10.363, 7.063, 22.302], [2.715, 10.471, 15.268], [8.995, 7.066, 23.772], [6.552, 0.061, 23.838], [7.697, 8.814, 23.405], [8.948, 5.315, 21.819], [7.552, 4.896, 20.068], [1.297, 3.563, 23.84], [8.993, 0.066, 23.782], [3.694, 1.81, 21.833], [6.631, 1.686, 18.019], [0.483, 5.014, 15.798], [5.96, 8.233, 17.844], [7.699, 1.812, 23.409], [10.359, 0.066, 22.306], [3.742, 3.558, 23.789], [7.099, 1.583, 20.113], [5.33, 8.343, 15.945], [6.222, 5.314, 22.019], [6.552, 3.566, 23.835], [1.3, 7.06, 23.835], [2.873, 10.3, 19.168], [8.992, 3.564, 23.775], [0.229, 7.999, 16.526], [3.694, 5.309, 21.833], [0.77, 5.661, 19.318], [0.976, 1.814, 22.024], [6.554, 7.065, 23.833], [5.428, 0.394, 20.113], [6.755, 8.855, 14.641], [9.634, 1.841, 17.419], [8.685, 2.76, 12.58], [6.869, 4.152, 14.152], [8.878, 8.382, 17.456], [0.97, 1.882, 18.679], [9.156, 5.474, 18.728], [8.107, 2.613, 17.664], [2.487, 4.634, 15.098], [0.344, 9.262, 12.436], [9.336, 9.211, 13.955], [8.472, 4.257, 13.456], [3.961, 6.618, 13.417], [2.557, 1.898, 12.98], [7.656, 7.506, 19.672], [2.93, 6.324, 14.835], [8.352, 5.706, 12.458], [6.351, 4.62, 15.738], [9.826, 4.113, 14.516], [2.432, 7.03, 10.671], [3.674, 1.451, 11.745], [3.341, 1.978, 14.559], [9.422, 6.387, 15.943], [4.997, 7.243, 20.263]]}, "structure_after_r2SCAN": {"cell_angstrom": [10.5, 10.5, 29.0], "elements": "O O Si O Si O Si O O O O Si O Si O O Si O O O O O O Si O O O O Si O O O Si Si Si O O Si O O Si O Si O O Si Si O O Si O Si Si O Si Si O O O O O O O O O O O Si O O Si Si O O Hf Hf O O O Hf Hf O O O O Hf Hf O Hf O Hf Hf O O O O O O O Hf Hf O O O O O O O O O Hf Hf O O O Hf Hf O O Hf O Hf O O O O Hf O Hf Hf O Hf Hf O O O O O Hf O Hf O O O O O O O O Ce O Ge O Ce O Ge O Ge O Ge O Ge O Ge O O O O", "tags": "000011001110110101010000001100001000010110110011101011110100011001001010111221221112122122212111212211112111122112121222212221112221122212121221111111111111111111111111", "positions_angstrom": [[2.664, 7.051, 7.376], [5.564, 3.476, 7.848], [6.219, 0.589, 6.878], [2.446, 10.055, 8.788], [5.029, 2.236, 11.078], [5.271, 8.552, 11.754], [6.163, 3.412, 6.347], [1.375, 8.033, 5.344], [7.8, 8.577, 12.07], [6.723, 7.048, 10.045], [0.814, 9.131, 18.251], [8.824, 4.387, 7.165], [3.948, 7.113, 9.736], [6.208, 7.632, 19.149], [7.292, 1.156, 7.99], [3.873, 7.303, 16.087], [5.41, 6.345, 5.854], [1.325, 7.668, 9.55], [6.736, 7.254, 5.544], [0.326, 9.859, 10.347], [0.376, 8.959, 7.595], [8.032, 5.595, 7.845], [9.531, 3.603, 8.406], [0.558, 3.048, 8.428], [3.46, 4.846, 8.426], [6.916, 9.828, 6.143], [6.226, 2.533, 12.101], [5.552, 1.219, 9.955], [0.179, 8.973, 5.997], [4.008, 6.889, 5.16], [3.392, 2.081, 8.448], [5.607, 4.732, 5.53], [1.284, 4.166, 11.138], [7.649, 8.38, 6.335], [3.836, 6.4, 8.303], [9.908, 4.815, 6.025], [5.872, 1.86, 5.881], [7.851, 9.466, 13.462], [5.21, 6.528, 7.452], [9.181, 6.732, 9.907], [7.688, 1.822, 12.096], [7.77, 8.082, 7.946], [6.652, 8.424, 10.916], [10.323, 4.789, 11.196], [9.162, 8.438, 5.698], [3.307, 0.58, 7.825], [7.903, 6.812, 8.921], [7.596, 0.515, 13.032], [1.633, 3.333, 12.479], [0.934, 4.253, 5.919], [2.328, 5.41, 11.12], [4.21, 3.451, 8.712], [7.028, 0.699, 9.55], [6.914, 9.622, 9.864], [1.072, 9.202, 9.048], [4.106, 8.296, 12.818], [0.987, 2.714, 5.298], [4.548, 3.557, 10.3], [1.383, 4.032, 7.449], [1.86, 5.415, 5.286], [4.829, 0.07, 7.574], [1.25, 3.125, 9.886], [8.086, 1.382, 10.569], [2.594, 0.757, 6.37], [7.766, 3.491, 6.366], [1.324, 9.489, 15.369], [0.278, 0.039, 5.49], [2.464, 6.873, 5.756], [4.06, 9.294, 14.082], [0.528, 1.597, 7.679], [9.596, 6.22, 11.388], [1.073, 1.298, 6.149], [7.85, 4.364, 16.748], [3.71, 2.637, 18.204], [8.165, 6.832, 17.354], [2.53, 9.157, 23.385], [1.06, 9.16, 21.991], [1.396, 3.893, 17.132], [9.03, 9.168, 21.784], [2.532, 2.155, 23.384], [1.977, 9.081, 19.958], [8.277, 0.365, 19.606], [8.479, 3.43, 19.328], [1.384, 0.409, 23.806], [0.129, 7.292, 12.014], [2.531, 5.653, 23.382], [10.448, 3.907, 22.269], [1.758, 0.543, 13.325], [7.785, 5.659, 23.369], [3.829, 7.406, 23.755], [5.194, 7.408, 22.279], [4.583, 0.894, 18.351], [3.828, 0.406, 23.76], [6.248, 3.849, 20.318], [2.146, 1.416, 16.655], [1.324, 6.968, 14.794], [9.031, 2.158, 21.787], [4.485, 10.314, 16.514], [1.063, 5.656, 21.986], [5.192, 0.408, 22.282], [9.342, 9.272, 19.426], [6.522, 6.06, 18.602], [0.76, 3.952, 19.874], [2.688, 8.324, 11.942], [3.777, 9.162, 21.799], [2.389, 7.196, 19.68], [0.364, 10.676, 20.152], [4.968, 4.132, 16.152], [10.476, 7.625, 20.216], [6.306, 9.159, 21.986], [5.195, 3.907, 22.279], [3.174, 3.258, 16.335], [6.613, 6.588, 15.911], [6.308, 2.156, 21.992], [1.101, 6.516, 17.401], [10.45, 7.408, 22.268], [2.814, 10.668, 15.265], [9.081, 7.411, 23.737], [6.638, 0.406, 23.804], [7.783, 9.159, 23.371], [9.034, 5.66, 21.784], [7.662, 5.213, 20.044], [1.384, 3.908, 23.806], [9.08, 0.41, 23.747], [3.78, 2.154, 21.798], [6.732, 1.964, 17.982], [0.572, 5.24, 15.778], [6.1, 8.503, 17.781], [7.786, 2.157, 23.375], [10.446, 0.41, 22.272], [3.828, 3.903, 23.755], [7.197, 1.912, 20.097], [5.408, 8.534, 15.907], [6.308, 5.659, 21.985], [6.639, 3.911, 23.8], [1.387, 7.405, 23.8], [3.018, 10.558, 19.13], [9.079, 3.909, 23.74], [0.351, 8.239, 16.528], [3.78, 5.654, 21.798], [0.867, 5.982, 19.314], [1.062, 2.159, 21.99], [6.64, 7.41, 23.798], [5.534, 0.715, 20.079], [6.818, 9.029, 14.592], [9.74, 2.095, 17.38], [8.778, 2.872, 12.593], [6.956, 4.296, 14.156], [9.004, 8.662, 17.421], [1.055, 2.133, 18.675], [9.261, 5.801, 18.712], [8.216, 2.874, 17.635], [2.562, 4.826, 15.053], [0.459, 9.341, 12.479], [9.406, 9.356, 13.916], [8.547, 4.386, 13.444], [4.084, 6.765, 13.411], [2.619, 2.014, 12.948], [7.765, 7.835, 19.638], [3.027, 6.506, 14.815], [8.405, 5.808, 12.415], [6.443, 4.842, 15.721], [9.92, 4.34, 14.484], [2.47, 7.073, 10.674], [3.778, 1.515, 11.781], [3.395, 2.146, 14.523], [9.545, 6.634, 15.943], [5.095, 7.606, 20.219]]}, "run_times": ["melt and quench of 2 cells with the learned potential PET-MAD, 64 runs (168 atoms): 2,099 to 6,248 s each on 4 vCPUs (AMD EPYC, Intel Xeon).", "r²SCAN relaxation, 127 runs (168 atoms): 336 to 10,335 s each on 16 vCPUs (AMD EPYC, Intel Xeon).", "HSE06 single point, 4 runs (168 atoms): 605 to 1,280 s each on 16 vCPUs (AMD EPYC, Intel Xeon)."]}